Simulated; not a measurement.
{"formula": "Pd2MnSn", "space_group": "Fm-3m", "property": "phonon spectrum", "method": {"name": "harmonic phonons by finite displacements in r²SCAN", "program": "The DFT code for the forces and phonopy 4.13 for the interpolation, with our own scripts for the force constants and sums", "known_error": "In our tests on crystals that r²SCAN makes magnetic metals, the highest optical frequency at Γ, without any longitudinal shift, was typically 4% from the measured one and at worst 19% (12 crystals), but it gave a stable ferromagnet (hcp Co) a large imaginary mode in two programs."}, "notes": ["The force constants are from frozen waves at 6 distinct wavevectors, on a superlattice that is at least 12 Å across.", "The electrons are smeared by 0.15 eV, which weakens any anomaly that comes from the Fermi surface.", "The sums over the modes are given whether or not the crystal survives to each temperature, and leave out anharmonicity, thermal expansion, the electrons' part and the spins' part.", "The k-points can move a metal's low modes far: in our tests a denser mesh raised one by half in one metal, and made a large imaginary one real in another.", "An instability that the Fermi surface causes between the calculated wavevectors could be missed, as could a weak one to a uniform strain.", "The Debye temperature is that of a Debye spectrum with the same mean frequency, and can lie far from the usual one, which rests on the sound waves.", "The dispersion's lines are in the reciprocal axes of the conventional cell, and run from Γ up to the wave that doubles the primitive cell. A point with * is interpolated, which is least sure for the lowest branches, and can make a real mode imaginary.", "The values leave out spin–orbit coupling.", "The remaining notes are on the crystal's structure and ground state.", "r²SCAN can give a metal moments that are too large, or that the real one lacks, and can choose the wrong order."], "values": {"has_imaginary_modes": false, "highest_frequency_cm-1": 194, "optical_frequencies_at_gamma_cm-1": [103, 103, 103, 158, 158, 158, 177, 177, 177], "frequencies_at_zone_boundary_cm-1": {"X": [49, 49, 94, 98, 98, 126, 127, 140, 140, 192, 192, 193], "L": [54, 54, 71, 71, 83, 97, 159, 159, 159, 177, 177, 182]}, "dispersion_cm-1": {"(ζ, 0, 0)": {"ζ = 0": [0, 0, 0, 103, 103, 103, 158, 158, 158, 177, 177, 177], "ζ = 1/4*": [34, 34, 48, 94, 94, 98, 155, 159, 159, 176, 179, 179], "ζ = 1/2": [61, 61, 78, 78, 88, 91, 145, 154, 154, 180, 186, 186], "ζ = 3/4*": [56, 56, 89, 89, 92, 115, 134, 145, 145, 188, 191, 191], "ζ = 1": [49, 49, 94, 98, 98, 126, 127, 140, 140, 192, 192, 193]}, "(ζ, ζ, 0)": {"ζ = 0": [0, 0, 0, 103, 103, 103, 158, 158, 158, 177, 177, 177], "ζ = 1/4*": [14, 47, 76, 85, 89, 97, 156, 157, 158, 176, 179, 181], "ζ = 1/2": [24, 65, 73, 86, 90, 107, 145, 151, 159, 180, 181, 189], "ζ = 3/4*": [40, 72, 82, 94, 95, 100, 132, 144, 158, 189, 189, 193], "ζ = 1": [49, 49, 94, 98, 98, 126, 127, 140, 140, 192, 192, 193]}, "(ζ, ζ, ζ)": {"ζ = 0": [0, 0, 0, 103, 103, 103, 158, 158, 158, 177, 177, 177], "ζ = 1/8*": [19, 19, 52, 94, 99, 99, 158, 159, 159, 177, 177, 178], "ζ = 1/4*": [35, 35, 76, 89, 89, 95, 153, 159, 159, 177, 177, 181], "ζ = 3/8*": [47, 47, 74, 78, 78, 107, 153, 159, 159, 177, 177, 182], "ζ = 1/2": [54, 54, 71, 71, 83, 97, 159, 159, 159, 177, 177, 182]}}, "density_of_states": {"bin_width_cm-1": 10, "percent_of_modes": [0, 0, 1, 2, 4, 6, 4, 9, 7, 12, 4, 1, 0, 4, 7, 11, 3, 4, 15, 5]}, "mean_frequency_cm-1": 122, "mean_frequency_by_element_cm-1": {"Pd": 97, "Mn": 164, "Sn": 129}, "debye_temperature_of_the_mean_frequency_K": 234, "widest_gap_cm-1": 7, "branch_groups": [{"branches": 9, "range_cm-1": [0, 169], "kinetic_energy_percent": {"Pd": 61, "Sn": 29, "Mn": 10}}, {"branches": 3, "range_cm-1": [176, 194], "kinetic_energy_percent": {"Mn": 69, "Pd": 17, "Sn": 14}}], "zero_point_energy_meV_per_atom": 22.7, "vibrational_free_energy_meV_per_atom": {"50 K": 22, "100 K": 16, "200 K": -10, "298 K": -48, "600 K": -206, "1000 K": -476}, "vibrational_entropy_J_per_K_mol_atoms": {"50 K": 6.3, "100 K": 16.8, "200 K": 31.7, "298 K": 41.2, "600 K": 58.3, "1000 K": 71.0}, "isochoric_heat_capacity_J_per_K_mol_atoms": {"50 K": 10.9, "100 K": 19.1, "200 K": 23.2, "298 K": 24.1, "600 K": 24.7, "1000 K": 24.9}, "isochoric_specific_heat_at_298_K_J_per_g_K": 0.25, "mean_on_site_force_constant_N_per_m": {"Pd": 69, "Mn": 92, "Sn": 132}, "rms_displacement_along_one_axis_at_298_K_Å": {"Pd": 0.116, "Mn": 0.097, "Sn": 0.097}, "rms_displacement_along_one_axis_at_0_K_Å": {"Pd": 0.044, "Mn": 0.046, "Sn": 0.038}}, "structure": {"cell": {"a": 6.39}, "sites": [["Pd", "8c", 0.25, 0.25, 0.25], ["Mn", "4a", 0, 0, 0], ["Sn", "4b", 0.5, 0.5, 0.5]], "relaxed_in": "r²SCAN", "starting_structure": "a measured one from the Crystallography Open Database"}, "ground_state": {"method": "r²SCAN", "program": "dft", "energy_above_hull_meV_per_atom": 0, "magnetic_order": "ferromagnetic"}, "notes_on_the_results": {"notes": ["The zone's boundary is listed only where a wave doubles the cell. The softest mode there has 65% of its kinetic energy on Pd and 30% on Sn, and moves the atoms mostly across the wavevector. Pd moves furthest.", "The forces are those of its calculated ferromagnetic order at 0 K."]}, "run_times": {"this_property": ["r²SCAN single point (4 atoms, 3,456 k-points, spin-polarised): 16 s on 4 vCPUs (AMD EPYC).", "r²SCAN single point, 11 runs (spin-polarised): from 85 s (8 atoms, 1,728 k-points) to 6.5 min (16 atoms, 864 k-points) on 16 vCPUs (AMD EPYC), summing to 33 min.", "phonopy, phonon spectrum and thermal properties from given force constants (4 atoms): 2 s on 4 vCPUs (AMD EPYC).", "phonopy, phonon density of states from given force constants (4 atoms): 2 s on 4 vCPUs (AMD EPYC).", "phonopy, phonon dispersion from given force constants (4 atoms): 1 s on 4 vCPUs (AMD EPYC).", "Together these used 8.7 vCPU-hours."]}}